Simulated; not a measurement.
{"step": "Al(C2H5)(MeCp)* → Al(MeCp)* + C2H5*", "abbreviations": {"MeCp": "methylcyclopentadienyl, C6H7"}, "face": "D0₂₃-ZrAl₃(110)", "about": "Part of a network of reactions for the thermal atomic layer deposition of ZrAl3 on itself. The slab was cut from the crystal at rev-vdW-DF2's lattice (a = 4.007, c = 17.296 Å), and is 8.6 Å thick, with its lowest 57% of atoms held and Al outermost. In rev-vdW-DF2 it had the lowest surface energy of 26 endings of 5 low-index faces that aren't polar, each in its smallest cell, at chemical potentials midway between those of the film's equilibria with its two neighbouring solids. In rev-vdW-DF2's tests of this slab with Cl, CO and an adatom, a finer k-mesh than the energies' moved an energy of adsorption by up to 0.03 eV (1.9%), a wider cell (where the site was the same) by 0.01 eV (0.7%), and more held layers by 0.05 eV (3.6%), where the percentages are of those energies' mean size. The film is taken to be this form of the crystal, though it may grow in another, or be amorphous.", "method": "Plane-wave PAW DFT in our DFT code. rev-vdW-DF2 made the structures and vibrations, from starts that learned potentials proposed, and r²SCAN+rVV10, optB88-vdW and RPBE are single points on those structures. optB88-vdW is close kin to rev-vdW-DF2, so their agreement shows little, and RPBE has no dispersion, so it binds large fragments too weakly. A star marks what is adsorbed. Each fragment is alone in its cell on a clean face, where a film that grows is crowded and rough. Energies are electronic, with no zero-point energy unless they say so. The slab is Al66Zr18, with its lowest 48 atoms held, in a cell of 1.47 nm² by 27.5 Å, with a dipole correction. Its k-mesh is 2×2 shifted for structures and 3×3 shifted for energies, which are extrapolated from a Gaussian smearing of 0.2 eV. Each energy had a search for lower electronic states. rev-vdW-DF2's also tested for a magnet, and the other methods have spin only where it found one. Wavenumbers are with the slab held still, so by the reduced mass the stretch of a bond to one of its atoms is too low, by up to about half where that atom is much the lighter. Reactants and products are each at their lowest found, and apart, from runs that aren't among those timed here. Atoms count as bonded within 1.22 times the sum of their covalent radii plus 0.1 Å, and hollows of different stacking aren't told apart.", "search": "The learned potential PET-MAD began 18 scans and 40 guesses with the bonds half made, and refined the lowest, which it also tried at 24 other places. Another learned potential climbed from 32 copies of the lowest tops. DFT tried 3 of the lowest paths, and a lower one may exist. Moves between sites and conformers are taken to be faster than the step. One calculator jumped between all these structures, which is the likely cause of any warning on its trajectory's energy.", "known_errors": ["Against 15 barriers of small molecules on Ru, Rh, Ir and NiAl, derived from measurements (three are those of functionals that match molecular beams, one of them RPBE), the mean absolute error was 0.41 eV (46% of the mean size) in rev-vdW-DF2, 0.50 (55%) in r²SCAN+rVV10, 0.35 (39%) in optB88-vdW and 0.16 (18%) in RPBE. On average rev-vdW-DF2 put the 7 from the gas 0.56 eV (77%) too low, the 5 splittings on the surface 0.29 eV (31%) too low and the 3 recombinations 0.28 eV (22%) too high. In rev-vdW-DF2, 29 differences between them of over 0.2 eV (0.87 on average) were 58% off, and 86% had the right sign. So rev-vdW-DF2 missed our pass mark (0.2 eV and 25%, with differences under 50% off and 85% right in sign). RPBE met it. Trends between faces are barely tested. No measured case had a halogen, a precursor or a large ligand, or was on Mo or a silicide.", "In all 26 whole reactions that were checked against tabulated enthalpies (of metal halides, carbonyls and RuO₄), all four methods put the way from the gaseous precursor to the film too far uphill, by a mean 1.6 to 1.9 eV a molecule (47% to 57% of the mean size). Their spread doesn't show this error, and how it's shared among the steps is unknown.", "A random 162 steps were searched again on PET-MAD alone, about three times as hard and from another seed. In rev-vdW-DF2 its top was over 0.1 eV lower (about 14% of a typical barrier) in 24, and that much higher in 11. Only 10 of the lower ones were converged saddles that lead to the products, and those were at most 0.5 eV lower.", "As a test of the program alone, VASP made r²SCAN+rVV10 single points on the same structures for 1099 steps of smaller fragments without spin. Its barriers differed from our DFT code's by a mean 0.004 eV (0.6% of their mean size), and by at most 0.03."], "outcome": "The top is a saddle that was converged on DFT's forces, with a negative curvature along its mode. DFT relaxations from its two sides gave the structures before and after it. Those could stop at 0.05 eV/Å, so either may be a shelf and no true minimum.", "top_above_the_reactants_eV": {"rev-vdW-DF2": 0.09, "r²SCAN+rVV10": 0.06, "optB88-vdW": 0.13, "RPBE": 0.18, "range": "0.12 eV, 104% of their mean size (0.07 eV without RPBE)"}, "reaction_energy_eV": {"rev-vdW-DF2": -0.11, "r²SCAN+rVV10": -0.15, "optB88-vdW": -0.08, "RPBE": -0.37, "range": "0.29 eV, 163% of their mean size (0.07 eV without RPBE)", "signs": "agree"}, "rates": {"about": "By transition-state theory, at kT/h over the highest in free energy of the top and the two sides, with no tunnelling, diffusion or count of equivalent paths. Where two fragments meet, a constant is per site, and is to be multiplied by both coverages. The adsorbate's atoms vibrate harmonically on a rigid slab, with imaginary modes and those under 50 cm⁻¹ raised to that, which understates the entropy of what is loosely bound.", "°C": [200, 300, 400], "forward": {"rev-vdW-DF2_zero_point_change_to_the_top_eV": -0.02, "rev-vdW-DF2_prefactor_over_the_top_at_300_°C_per_s": "3.7e+12", "log10_rate_constant_per_s": {"rev-vdW-DF2": [11.7, 11.9, 12.0], "r²SCAN+rVV10": [12.1, 12.2, 12.2], "optB88-vdW": [11.3, 11.6, 11.7], "RPBE": [10.8, 11.1, 11.4], "range": [1.3, 1.1, 0.8], "range_without_RPBE": [0.8, 0.6, 0.5]}}, "backward": {"rev-vdW-DF2_zero_point_change_to_the_top_eV": -0.03, "rev-vdW-DF2_prefactor_over_the_top_at_300_°C_per_s": "6.4e+11", "log10_rate_constant_per_s": {"rev-vdW-DF2": [10.0, 10.3, 10.6], "r²SCAN+rVV10": [9.9, 10.2, 10.5], "optB88-vdW": [9.9, 10.3, 10.5], "RPBE": [6.2, 7.2, 7.9], "range": [3.8, 3.1, 2.7], "range_without_RPBE": [0.1, 0.1, 0.1]}}}, "in_rev-vdW-DF2": {"apart": {"Al(C2H5)(MeCp)*": "Al to 2 Al and 1 Zr; C to 1 Al", "Al(MeCp)*": "Al to 4 Al and 1 Zr", "C2H5*": "C to 1 Al"}, "along_the_path": {"before": {"eV_against_the_top_on_the_structures_mesh": -0.04, "parting_Al1–C2_Å": 2.13, "bonded": "Al to 3 Al and 1 Zr; C to 1 Al (×2)"}, "top": {"eV_against_the_top_on_the_structures_mesh": 0.0, "parting_Al1–C2_Å": 2.28, "bonded": "Al to 3 Al and 1 Zr; C to 1 Al"}, "after": {"eV_against_the_top_on_the_structures_mesh": -0.11, "parting_Al1–C2_Å": 3.4, "bonded": "Al to 4 Al and 1 Zr; C to 1 Al"}}, "at_the_top": {"bonds_to_the_slab_Å": {"Al1–Al(s)": [2.59, 2.9, 3.05], "Al1–Zr(s)": [2.71], "C2–Al(s)": [2.2]}, "own_bonds_Å": {"Al1–C2": 2.28, "C2–C5": 1.54, "C9–C13": 1.49, "Al1–C14": 2.1, "C13–C14": 1.45, "C14–C16": 1.46, "C16–C18": 1.39, "C13–C20": 1.4, "C18–C20": 1.44}, "bader_charge_e": -0.76, "bader_charges_e": {"Al1": 0.83, "C2": -0.82, "C5": 0.02, "C9": 0.02, "C13": -0.05, "C14": -0.51, "C16": -0.12, "C18": -0.1, "C20": -0.2}, "work_function_eV": {"clean": 4.21, "with_it": 3.62}, "d_band_centre_of_the_bonded_atoms_when_clean_eV": 1.24, "largest_move_of_a_slab_atom_Å": 0.13, "wavenumbers_cm-1": "76i 48 57 67 74 104 118 122 131 142 161 203 233 240 283 333 357 418 440 578 614 630 738 773 811 824 873 893 918 955 957 982 985 1011 1021 1077 1128 1151 1174 1215 1309 1357 1361 1364 1388 1414 1417 1435 1438 1445 1489 2887 2895 2903 2920 2961 2973 2988 3008 3055 3099 3111 3133", "structure_Å": "Al1 0.00 0.00 1.23; C2 0.36 -2.00 2.26; H3 0.96 -1.33 2.91; H4 1.06 -2.86 2.22; C5 -0.95 -2.44 2.94; H6 -1.85 -2.01 2.46; H7 -0.98 -2.16 4.01; H8 -1.07 -3.53 2.89; C9 1.30 2.92 2.94; H10 1.34 4.00 2.73; H11 2.05 2.42 2.30; H12 1.63 2.76 3.98; C13 -0.07 2.38 2.73; C14 -0.49 1.01 3.00; H15 0.01 0.42 3.77; C16 -1.94 0.97 2.80; H17 -2.58 0.12 3.02; C18 -2.35 2.22 2.35; H19 -3.37 2.51 2.11; C20 -1.20 3.08 2.28; H21 -1.23 4.15 2.08; Zr(s) 0.09 0.31 -1.47; Al(s) 2.63 -0.15 0.02; Al(s) 0.62 -2.25 0.09; Al(s) -2.53 0.84 -0.26"}}, "run_times": ["a search for a fragment's poses with the learned potential PET-MAD (105 atoms): 1,549 s on 16 vCPUs (AMD EPYC).", "a search for a step's saddles with the learned potential PET-MAD (105 atoms): 2,769 s on 16 vCPUs (Intel Xeon).", "rev-vdW-DF2 search for a saddle and its ends in our DFT code, with the learned potential PET-MAD choosing the steps, 2 runs (105 atoms): 262 to 2,802 s each on 16 vCPUs (Intel Xeon).", "rev-vdW-DF2 relaxation of a slab in our DFT code (84 atoms): 34 s on 16 vCPUs (Intel Xeon).", "rev-vdW-DF2 single point on a slab in our DFT code, with a search for lower electronic states, 3 runs (84 to 105 atoms): 20 to 344 s each on 16 vCPUs (AMD EPYC, Intel Xeon).", "r²SCAN+rVV10 single point on a slab in our DFT code, with a search for lower electronic states, 2 runs (84 to 105 atoms): 112 to 128 s each on 16 vCPUs (AMD EPYC).", "optB88-vdW single point on a slab in our DFT code, with a search for lower electronic states, 2 runs (84 to 105 atoms): 71 to 112 s each on 16 vCPUs (AMD EPYC, Intel Xeon).", "RPBE single point on a slab in our DFT code, with a search for lower electronic states, 2 runs (84 to 105 atoms): 30 to 95 s each on 16 vCPUs (AMD EPYC, Intel Xeon).", "searches for saddles and their ends with a learned potential, and not DFT (105 atoms): 31 s on one shared H100.", "rev-vdW-DF2 force constants of an adsorbate by finite differences in our DFT code, 4 runs (105 atoms): 417 to 1,345 s each on 16 vCPUs (AMD EPYC, Intel Xeon)."]}